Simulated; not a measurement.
{"formula": "PmSmTb2N4", "space_group": "P2/m", "property": "relaxed structure and formation energy", "method": {"name": "r²SCAN", "program": "our DFT code", "known_error": "On compounds of trivalent lanthanides with 4f in the core in our tests, it missed measured volumes by 1.5% and five formation enthalpies by 0.1 eV per atom on average. Its competing phases and elements may have used any of our builds. Put on one zero, their energies agreed within 0.13 meV per atom in nine of ten, but about one magnetic run in fifty ended in another state."}, "notes": ["A learned potential took the relaxation's first steps, and DFT finished it. No distortion of lower symmetry was looked for, except any that an order of spins or orbitals brings, so the crystal may be unstable against one.", "The hull is built from a list of measured and predicted phases of these elements, in the same method. Most of those were relaxed by a learned potential and then loosely by DFT, which in a few left the potential's cell as it was.", "The density takes Pm's mass number as 145.", "A label such as Tb1 counts that element's sites, in the structure's order.", "Our list of phases has no other structure of this formula, so none was compared.", "Pm, Sm and Tb are calculated as trivalent, with their 4f electrons held in the core, so those moments and levels are left out. Their PAW files are pslibrary's, regenerated with an added f projector that was set by agreement with VASP.", "Holding 4f in the core leaves false steps in formation energy from one lanthanide to the next. The energy above the hull mostly cancels these steps. A frozen 4f shell overstates the lanthanides' contraction. In our r²SCAN tests against measured cells, insulators' volumes were typically 2% too large with Pr or Nd and 1 to 2% too small with Dy to Tm, against 0.5% too large with Y, La or Lu. Sm's empty 4f level may really lie below the conduction band, and narrow the gap.", "Promethium has no stable isotope, so this crystal is radioactive."], "caution": "Some of these results are doubtful; see the notes after them.", "values": {"formation_energy_eV_per_atom": -1.815, "energy_above_hull_meV_per_atom": 9, "band_gap_eV": 0.22, "gap_is_direct": true, "least_direct_gap_eV": 0.22, "density_g_per_cm3": 8.87, "volume_Å3_per_atom": 15.65, "magnetic_order_without_4f_moments": "none", "dimensions_of_bonding": 3, "is_polar": false, "nearest_neighbours_Å": {"Tb–N": 2.48, "Sm–N": 2.52, "Pm–N": 2.53}, "neighbours": {"Pm": "6 N at 2.53 Å, 4 Sm at 3.54 Å, 2 Pm at 3.54 Å and 6 Tb at 3.54 Å [PmN₆ octahedron]", "Sm": "6 N at 2.52 Å, 4 Pm at 3.54 Å, 2 Sm at 3.54 Å and 6 Tb at 3.54 Å [SmN₆ octahedron]", "Tb1": "6 N at 2.48 Å, 6 Tb at 3.54 Å, 2 Sm at 3.54 Å and 4 Pm at 3.54 Å [TbN₆ octahedron]", "Tb2": "6 N at 2.48 Å, 6 Tb at 3.54 Å, 2 Pm at 3.54 Å and 4 Sm at 3.54 Å [TbN₆ octahedron]", "N1": "3 Tb at 2.48 Å, 2 Sm at 2.52 Å and 1 Pm at 2.53 Å", "N2": "3 Tb at 2.48 Å, 1 Sm at 2.52 Å and 2 Pm at 2.53 Å"}, "lowest_mixture_of_other_formulas": [{"formula": "TbN", "space_group": "Fm-3m", "share_of_atoms": 0.5, "formation_energy_eV_per_atom": -1.939, "structure_is_from": "the Materials Project"}, {"formula": "PmN", "space_group": "Fm-3m", "share_of_atoms": 0.25, "formation_energy_eV_per_atom": -1.671, "structure_is_from": "the Materials Project"}, {"formula": "SmN", "space_group": "Fm-3m", "share_of_atoms": 0.25, "formation_energy_eV_per_atom": -1.745, "structure_is_from": "the Materials Project"}], "energy_above_that_mixture_meV_per_atom": 9}, "structure": {"cell": {"a": 6.127, "b": 3.537, "c": 6.129, "beta": 109.46}, "sites": [["Pm", "1a", 0, 0, 0], ["Sm", "1e", 0.5, 0.5, 0], ["Tb", "1f", 0, 0.5, 0.5], ["Tb", "1g", 0.5, 0, 0.5], ["N", "2m", 0.2489, 0, 0.7438], ["N", "2n", 0.2533, 0.5, 0.2569]], "relaxed_in": "r²SCAN", "before_relaxation": {"source": "a calculated one from the Alexandria database", "space_group": "P2/m", "cell": {"a": 6.146, "b": 3.551, "c": 6.149, "beta": 109.42}, "sites": [["Pm", "1a", 0, 0, 0], ["Sm", "1e", 0.5, 0.5, 0], ["Tb", "1f", 0, 0.5, 0.5], ["Tb", "1g", 0.5, 0, 0.5], ["N", "2m", 0.2487, 0, 0.7439], ["N", "2n", 0.2529, 0.5, 0.2566]]}}, "notes_on_the_results": {"notes": ["With a gap as narrow as this crystal's, r²SCAN can put the wrong valley lowest, as it does in Ge.", "Through its 6 N, Pm shares edges with 2 Pm, 4 Sm and 6 Tb, and corners with 6 Tb. Through its 6 N, Sm shares edges with 4 Pm, 2 Sm and 6 Tb, and corners with 6 Tb. Through its 6 N, Tb1 shares edges with 4 Pm, 2 Sm and 6 Tb, and corners with 6 Sm. Through its 6 N, Tb2 shares edges with 2 Pm, 4 Sm and 6 Tb, and corners with 6 Pm.", "The formation energy is relative to double hcp Pm, rhombohedral Sm, hcp Tb (taken without spin, though weak 5d moments would lower that metal by about 20 meV per atom in r²SCAN with 4f frozen) and N₂ molecules.", "No moments survive from a start with parallel spins.", "The band gap is direct, at Γ. The conduction bands are as low at the zone-boundary point k = (0.5, 0.5, −0.5), to within 0.01 eV. Here k is in the reciprocal axes of the conventional cell.", "In r²SCAN, a gap as narrow as this crystal's is often half the real one, or less."]}, "run_times": {"relaxation_and_ground_state": ["The learned potential PET-OMat, first guess at the structure, which DFT may not use (8 atoms): 9 s on 4 vCPUs (AMD EPYC).", "Our DFT code, r²SCAN single point, 5 runs (8 atoms): from 8 s (96 k-points, light settings) to 27 s (384 k-points) on 4 vCPUs (Intel Xeon), summing to 74 s.", "Our DFT code, r²SCAN relaxation (8 atoms, 128 k-points, 6 steps): 20 s on 4 vCPUs (Intel Xeon).", "Our DFT code, r²SCAN single point with band energies (8 atoms, 168 k-points, bands at 274 k-points): 6 s on 16 vCPUs (Intel Xeon).", "Our DFT code, r²SCAN single point with band energies (8 atoms, 168 k-points, bands at 31 k-points): 22 s on 4 vCPUs (Intel Xeon).", "Together these used 9.9 vCPU-minutes."]}}